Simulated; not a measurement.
{"formula": "ScHfFeIr", "space_group": "F-43m", "property": "plasma frequency and Fermi velocity", "method": {"name": "r²SCAN", "program": "The DFT code and BoltzTraP2 26.3.1", "known_error": "In our tests on 28 metals, its plasma frequencies missed the measured ones by 13% in the median and were mostly too high, most of all in the magnets Fe and FeSn, at 1.7 and 2.6 times the measured."}, "notes": ["BoltzTraP2 interpolated the bands from 366 irreducible k-points. The sums over the Fermi surface are at 300 K, without spin–orbit coupling, averaged over magnetic domains. The plasma frequency is Drude's, unscreened. All electrons are taken to have one mean free path λ, which isn't calculated. Correlations that make electrons heavier are left out.", "These are the figures of the magnetic order that is given, and can change much with that order.", "The remaining notes are on the crystal's structure and ground state.", "r²SCAN puts the magnetic metals Cr, Fe and Co too low in energy beside many of their compounds, so one that has been made can seem unstable, most of all where that element is among its competing phases.", "r²SCAN can give a metal moments that are too large, or that the real one lacks, and can choose the wrong order."], "caution": "The crystal's structure or ground state is in some doubt; see the notes after the results.", "structure": {"cell": {"a": 6.383}, "sites": [["Sc", "4a", 0, 0, 0], ["Hf", "4b", 0.5, 0.5, 0.5], ["Fe", "4c", 0.25, 0.25, 0.25], ["Ir", "4d", 0.75, 0.75, 0.75]], "relaxed_in": "r²SCAN", "starting_structure": "a calculated one from the Alexandria database"}, "values": {"plasma_frequency_eV": 3.74, "rms_fermi_velocity_1e5_m_per_s": 5.32, "resistivity_times_mean_free_path_1e-16_ohm_m2": 19.8}, "ground_state": {"method": "r²SCAN", "program": "dft", "energy_above_hull_meV_per_atom": 86, "magnetic_order": "antiferromagnetic"}, "notes_on_the_results": {"notes": ["On their own k-mesh, these sums have 0.31 states per eV and atom at the Fermi level.", "The remaining notes are on the crystal's structure and ground state.", "In its magnetic order, a distortion strains the crystal by up to 0.5%, which is averaged out in the structure that is given."]}, "run_times": {"this_property": ["r²SCAN single point with band energies, 5 runs (8 atoms, 640 k-points, spin-polarised): from 24 s (bands at 63 k-points) to 45 s (bands at 320 k-points) on 16 vCPUs (AMD EPYC), summing to 3.0 min.", "BoltzTraP2, band interpolation and Boltzmann transport, 3 runs (8 atoms, 16 bands): from 8 s (63 irreducible k-points) to 9 s (366 irreducible k-points) on 4 vCPUs (AMD EPYC), summing to 25 s.", "Together these used 49 vCPU-minutes."]}}